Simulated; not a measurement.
{"step": "Ir(CH2CHCH2)3* → Ir(CH2CHCH2)2(CH2CCH2)* + H*", "face": "Ir(111)", "about": "Part of a network of reactions for the thermal atomic layer deposition of Ir on itself. The slab was cut from the crystal at rev-vdW-DF2's lattice (a = 3.859 Å), and is 11.1 Å thick, with its lowest 67% of atoms held. In rev-vdW-DF2's tests of this slab with Cl, CO and an adatom, a finer k-mesh than the energies' moved an energy of adsorption by up to 0.02 eV (1.0%), a wider cell (where the site was the same) by 0.05 eV (2.3%), and more held layers by 0.06 eV (2.9%), where the percentages are of those energies' mean size.", "method": "Plane-wave PAW DFT in our DFT code. rev-vdW-DF2 made the structures and vibrations, from starts that learned potentials proposed, and r²SCAN+rVV10, optB88-vdW and RPBE are single points on those structures. optB88-vdW is close kin to rev-vdW-DF2, so their agreement shows little, and RPBE has no dispersion, so it binds large fragments too weakly. A star marks what is adsorbed. Each fragment is alone in its cell on a clean face, where a film that grows is crowded and rough. Energies are electronic, with no zero-point energy unless they say so. The slab is Ir150, with its lowest 100 atoms held, in a cell of 1.61 nm² by 32.5 Å, with a dipole correction. Its k-mesh is 2×2 shifted for structures and 3×3 shifted for energies, which are extrapolated from a Gaussian smearing of 0.2 eV. Each energy had a search for lower electronic states. rev-vdW-DF2's also tested for a magnet, and the other methods have spin only where it found one. Wavenumbers are with the slab held still, so by the reduced mass the stretch of a bond to one of its atoms is too low, by up to about half where that atom is much the lighter. Reactants and products are each at their lowest found, and apart, from runs that aren't among those timed here. For a metal complex that any cycle doses, a whole silane, H2, O2, O3 and N2O, that is only among the forms in which it lands from the gas. Free molecules and solids were relaxed in rev-vdW-DF2 too, in cells and meshes of their own, and each method has one cutoff for them and the slab. Atoms count as bonded within 1.22 times the sum of their covalent radii plus 0.1 Å, and hollows of different stacking aren't told apart.", "search": "The learned potential PET-MAD began 18 scans and 40 guesses with the bonds half made, and refined the lowest, which it also tried at 24 other places. Another learned potential climbed from 32 copies of the lowest tops. DFT tried 4 of the lowest paths, and a lower one may exist. Moves between sites and conformers are taken to be faster than the step. One calculator jumped between all these structures, which is the likely cause of any warning on its trajectory's energy.", "known_errors": ["Against 15 barriers of small molecules on Ru, Rh, Ir and NiAl, derived from measurements (three are those of functionals that match molecular beams, one of them RPBE), the mean absolute error was 0.41 eV (46% of the mean size) in rev-vdW-DF2, 0.50 (55%) in r²SCAN+rVV10, 0.35 (39%) in optB88-vdW and 0.16 (18%) in RPBE. On average rev-vdW-DF2 put the 7 from the gas 0.56 eV (77%) too low, the 5 splittings on the surface 0.29 eV (31%) too low and the 3 recombinations 0.28 eV (22%) too high. In rev-vdW-DF2, 29 differences between them of over 0.2 eV (0.87 on average) were 58% off, and 86% had the right sign. So rev-vdW-DF2 missed our pass mark (0.2 eV and 25%, with differences under 50% off and 85% right in sign). RPBE met it. Trends between faces are barely tested. No measured case had a halogen, a precursor or a large ligand, or was on Mo or a silicide.", "In all 26 whole reactions that were checked against tabulated enthalpies (of metal halides, carbonyls and RuO₄), all four methods put the way from the gaseous precursor to the film too far uphill, by a mean 1.6 to 1.9 eV a molecule (47% to 57% of the mean size). Their spread doesn't show this error, and how it's shared among the steps is unknown.", "A random 162 steps were searched again on PET-MAD alone, about three times as hard and from another seed. In rev-vdW-DF2 its top was over 0.1 eV lower (about 14% of a typical barrier) in 24, and that much higher in 11. Only 10 of the lower ones were converged saddles that lead to the products, and those were at most 0.5 eV lower.", "As a test of the program alone, VASP made r²SCAN+rVV10 single points on the same structures for 1099 steps of smaller fragments without spin. Its barriers differed from our DFT code's by a mean 0.004 eV (0.6% of their mean size), and by at most 0.03."], "outcome": "The top is a saddle that was converged on DFT's forces, with a negative curvature along its mode. DFT relaxations from its two sides gave the structures before and after it. Those could stop at 0.05 eV/Å, so either may be a shelf and no true minimum.", "top_above_the_reactants_eV": {"rev-vdW-DF2": 0.48, "r²SCAN+rVV10": 0.42, "optB88-vdW": 0.5, "RPBE": 0.49, "range": "0.08 eV, 17% of their mean size (0.08 eV without RPBE)"}, "top_above_the_free_molecule_eV": {"rev-vdW-DF2": -1.0, "r²SCAN+rVV10": -1.38, "optB88-vdW": -1.03, "RPBE": 0.55, "range": "1.93 eV, 195% of their mean size (0.38 eV without RPBE)", "signs": "differ, but only by RPBE's"}, "reaction_energy_eV": {"rev-vdW-DF2": -2.81, "r²SCAN+rVV10": -3.15, "optB88-vdW": -2.63, "RPBE": -1.61, "range": "1.54 eV, 60% of their mean size (0.52 eV without RPBE)", "signs": "agree"}, "rates": {"about": "By transition-state theory, at kT/h over the highest in free energy of the top and the two sides, with no tunnelling, diffusion or count of equivalent paths. Where two fragments meet, a constant is per site, and is to be multiplied by both coverages. The adsorbate's atoms vibrate harmonically on a rigid slab, with imaginary modes and those under 50 cm⁻¹ raised to that, which understates the entropy of what is loosely bound.", "°C": [200, 300, 400], "forward": {"rev-vdW-DF2_zero_point_change_to_the_top_eV": -0.13, "rev-vdW-DF2_prefactor_over_the_top_at_300_°C_per_s": "1.6e+13", "log10_rate_constant_per_s": {"rev-vdW-DF2": [9.4, 10.1, 10.7], "r²SCAN+rVV10": [10.0, 10.6, 11.1], "optB88-vdW": [9.1, 9.9, 10.5], "RPBE": [9.2, 10.0, 10.5], "range": [0.9, 0.7, 0.6], "range_without_RPBE": [0.9, 0.7, 0.6]}}, "backward": {"rev-vdW-DF2_zero_point_change_to_the_top_eV": -0.02, "rev-vdW-DF2_prefactor_over_the_top_at_300_°C_per_s": "1.7e+14", "log10_rate_constant_per_s": {"rev-vdW-DF2": [-20.6, -14.5, -10.2], "r²SCAN+rVV10": [-23.7, -17.0, -12.3], "optB88-vdW": [-19.0, -13.1, -9.0], "RPBE": [-8.1, -4.1, -1.4], "range": [15.6, 12.9, 10.9], "range_without_RPBE": [4.7, 3.9, 3.3]}}, "from_the_gas": {"about": "Of an ideal gas that is trapped at every collision, and then either leaves or takes this step, on 15 sites a nm².", "collisions_per_site_and_s_at_10_Pa": [4500.0, 4100.0, 3800.0], "log10_chance_per_collision": {"rev-vdW-DF2": [0.0, 0.0, 0.0], "r²SCAN+rVV10": [0.0, 0.0, 0.0], "optB88-vdW": [0.0, 0.0, 0.0], "RPBE": [-9.5, -8.6, -7.9], "range": [9.5, 8.6, 7.9], "range_without_RPBE": [0.0, 0.0, 0.0]}}}, "in_rev-vdW-DF2": {"apart": {"Ir(CH2CHCH2)3*": "C to 1 Ir (×2)", "Ir(CH2CHCH2)2(CH2CCH2)*": "Ir to 3 Ir; C to 1 Ir (×5)", "H*": "H to 1 Ir"}, "along_the_path": {"before": {"eV_against_the_top_on_the_structures_mesh": -0.35, "parting_C5–H6_Å": 1.18, "bonded": "C to 1 Ir (×2); H to 1 Ir"}, "top": {"eV_against_the_top_on_the_structures_mesh": 0.0, "parting_C5–H6_Å": 1.83, "bonded": "C to 1 Ir (×2); H to 1 Ir"}, "after": {"eV_against_the_top_on_the_structures_mesh": -1.41, "parting_C5–H6_Å": 3.35, "bonded": "Ir to 3 Ir; C to 1 Ir (×2); C to 2 Ir; H to 2 Ir"}}, "at_the_top": {"bonds_to_the_slab_Å": {"C2–Ir(s)": [2.15], "H6–Ir(s)": [1.62], "C7–Ir(s)": [2.13]}, "own_bonds_Å": {"Ir1–C5": 1.97, "C2–C5": 1.45, "C5–C7": 1.48, "Ir1–C10": 2.1, "Ir1–C13": 2.16, "C10–C13": 1.45, "Ir1–C15": 2.26, "C13–C15": 1.4, "Ir1–C18": 2.17, "Ir1–C21": 2.17, "C18–C21": 1.44, "Ir1–C23": 2.29, "C21–C23": 1.41}, "bader_charge_e": 0.16, "bader_charges_e": {"Ir1": 0.62, "C2": -0.1, "C5": -0.15, "C7": -0.16, "C10": -0.07, "C13": -0.07, "C15": -0.11, "C18": -0.14, "C21": -0.06, "C23": -0.12}, "work_function_eV": {"clean": 5.75, "with_it": 4.31}, "d_band_centre_of_the_bonded_atoms_when_clean_eV": -2.13, "largest_move_of_a_slab_atom_Å": 0.11, "wavenumbers_cm-1": "91i 25 33 49 67 73 95 128 145 151 207 244 265 296 318 356 381 411 444 463 487 500 517 540 558 641 669 740 747 764 775 808 871 875 902 907 922 933 940 969 975 984 990 1001 1005 1018 1140 1169 1182 1215 1216 1229 1350 1377 1382 1385 1445 1448 1475 1487 1901 2773 2903 2925 2992 3006 3010 3018 3031 3039 3057 3083 3109 3113 3118", "structure_Å": "Ir1 0.00 0.00 4.23; C2 -2.02 1.46 2.25; H3 -2.04 2.54 2.52; H4 -2.90 0.95 2.67; C5 -0.75 0.88 2.63; H6 -0.74 -0.67 1.65; C7 0.50 1.55 2.22; H8 0.49 2.61 2.53; H9 1.43 1.07 2.63; C10 -1.19 -1.59 4.91; H11 -2.27 -1.47 4.82; H12 -0.85 -1.91 5.91; C13 -0.46 -2.05 3.75; H14 -0.97 -2.20 2.80; C15 0.95 -2.01 3.80; H16 1.49 -2.24 4.72; H17 1.51 -2.13 2.87; C18 -0.38 1.81 5.35; H19 -1.41 2.15 5.47; H20 0.30 2.59 4.98; C21 0.13 0.81 6.24; H22 -0.55 0.33 6.95; C23 1.40 0.27 6.01; H24 2.20 0.87 5.58; H25 1.73 -0.60 6.59; Ir(s) -2.13 1.51 0.10; Ir(s) -0.74 -0.87 0.04; Ir(s) 0.66 1.51 0.09"}}, "notes": ["Ir(CH2CHCH2)3* is taken as it lands from the gas, with no full bond from its Ir to the slab. A form with one may be much lower, and may be the one in which it lands on another face.", "Whatever has over nine atoms other than H is in a wider cell than the rest. Each energy is taken against its own cell's clean slab."], "run_times": ["a search for a fragment's poses with the learned potential PET-MAD (175 atoms): 2,022 s on 16 vCPUs (AMD EPYC).", "a search for a step's saddles with the learned potential PET-MAD (175 atoms): 3,866 s on 16 vCPUs (AMD EPYC).", "rev-vdW-DF2 search for a saddle and its ends in our DFT code, with the learned potential PET-MAD choosing the steps (175 atoms): 9,367 s on 16 vCPUs (AMD EPYC).", "rev-vdW-DF2 relaxation of a slab in our DFT code (150 atoms): 177 s on 16 vCPUs (AMD EPYC).", "a run of our DFT code that needed more memory, 2 runs (150 to 175 atoms): 257 to 270 s each on 16 vCPUs (AMD EPYC).", "rev-vdW-DF2 single point on a slab in our DFT code, with a search for lower electronic states, 2 runs (150 to 175 atoms): 954 to 979 s each on 32 vCPUs (AMD EPYC).", "r²SCAN+rVV10 single point on a slab in our DFT code, with a search for lower electronic states, 2 runs (150 to 175 atoms): 796 to 880 s each on 16 vCPUs (AMD EPYC).", "optB88-vdW single point on a slab in our DFT code, with a search for lower electronic states, 2 runs (150 to 175 atoms): 234 to 264 s each on 16 vCPUs (AMD EPYC).", "RPBE single point on a slab in our DFT code, with a search for lower electronic states, 2 runs (150 to 175 atoms): 158 to 205 s each on 16 vCPUs (AMD EPYC).", "rev-vdW-DF2 single point on a slab in our DFT code, with a search for lower electronic states (150 atoms): 92 s on 16 vCPUs (AMD EPYC).", "searches for saddles and their ends with a learned potential, and not DFT (175 atoms): 30 s on one shared H100.", "rev-vdW-DF2 force constants of an adsorbate by finite differences in our DFT code, 5 runs (175 atoms): 1,788 to 2,854 s each on 16 vCPUs (AMD EPYC)."]}